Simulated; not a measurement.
{"series": "Conductors on both sides of 3 atomic planes of Ta-terminated WC-type TaN(0001)", "what_changes": "the conductor, and with it the match of the lattices", "about": "These values are gathered from the members' own records, and the series may have further members that aren't given here. A pair of members is compared in the methods that have both. The methods disagree on it if two put it in opposite orders, each by more than any stated margin, and it's otherwise too close to tell if one is within that margin. Signs are counted likewise. A percentage is null where the mean size is within the margin. Agreement between methods doesn't show that they're right.", "quantities": [{"quantity": "the specific resistance at 300 K, in fΩ m²", "methods_and_checks": ["Landauer transmission at zero bias between perfect leads, by plane-wave DFT, with every method on one structure. The value is 1/G − (1/G₁ + 1/G₂)/2, where G₁ and G₂ are the ballistic conductances of the two leads alone. This method missed its lab check. On sharp joins of 27 pairs of elemental metals, the main method differed from the resistances measured in cold, mostly sputtered multilayers by a factor of 1.8 on average, with 16 too high, and several off by over threefold. A magnet counted by a quarter of the sum of its two spins' resistances. Without the 4 pairs that mix most in those samples the mean factor was 1.6. Where two pairs' measurements differ by over 75%, it ordered them rightly 83% of the time. Through a layer of h-BN it was many orders of magnitude under the one measurement, whose transferred sheet may not have been in clean contact. We found no usable measurement for a conducting liner, a residue or a compound's join."], "members": [{"member": "Cu(111)", "note": "4:3:4 cells of Cu:TaN:Cu, with their closest rows of metal atoms 30° apart and strains of up to 0.4%. Other forms, in r²SCAN: 1.84 (0.01 J/m² higher).", "r²SCAN": 1.91, "PBEsol": 1.69, "LAK": 2.14}, {"member": "Ru(0001)", "note": "16:13:16 cells of Ru:TaN:Ru, with their closest rows of metal atoms 14° apart and strains of up to 1.4%. The TaN is partly rebuilt, with its atoms 0.8 Å from its crystal's sites on average, and up to 1.2 Å.", "r²SCAN": 1.14, "PBEsol": 1.1, "LAK": 1.17}], "agreement": {"margin": 0.02, "all methods": {"on_each_member's_sign": {"agree": 2, "disagree": 0}, "on_each_pair's_order": {"agree": 1, "disagree": 0}}, "PBEsol against r²SCAN": {"on_each_member's_sign": {"agree": 2, "disagree": 0}, "on_each_pair's_order": {"agree": 1, "disagree": 0}, "mean_difference": -0.13, "mean_absolute_difference_as_percent_of_the_mean_size": 8.5, "mean_absolute_difference_in_changes_between_members_as_percent_of_their_mean_size": 23.4}, "LAK against r²SCAN": {"on_each_member's_sign": {"agree": 2, "disagree": 0}, "on_each_pair's_order": {"agree": 1, "disagree": 0}, "mean_difference": 0.13, "mean_absolute_difference_as_percent_of_the_mean_size": 8.5, "mean_absolute_difference_in_changes_between_members_as_percent_of_their_mean_size": 26.0}}}, {"quantity": "the work of adhesion (the least, where several interfaces were parted), in J/m²", "methods_and_checks": ["Plane-wave DFT, at 0 K, with the other methods as single points. Works of adhesion missed our lab check, on 12 similar pairs, nearly all with Cu. Clean cells at 0 K differed from the measurements, most of which were made hot, by 99% of their size on average (10 too high)."], "members": [{"member": "Cu(111)", "note": "4:3:4 cells of Cu:TaN:Cu, with their closest rows of metal atoms 30° apart and strains of up to 0.4%.", "r²SCAN": 3.91, "PBEsol": 4.09, "RPBE": 3.21}, {"member": "Ru(0001)", "note": "16:13:16 cells of Ru:TaN:Ru, with their closest rows of metal atoms 14° apart and strains of up to 1.4%. The TaN is partly rebuilt, with its atoms 0.8 Å from its crystal's sites on average, and up to 1.2 Å.", "r²SCAN": 5.76, "PBEsol": 5.97, "RPBE": 4.99}], "agreement": {"margin": 0.05, "all methods": {"on_each_member's_sign": {"agree": 2, "disagree": 0}, "on_each_pair's_order": {"agree": 1, "disagree": 0}}, "PBEsol against r²SCAN": {"on_each_member's_sign": {"agree": 2, "disagree": 0}, "on_each_pair's_order": {"agree": 1, "disagree": 0}, "mean_difference": 0.195, "mean_absolute_difference_as_percent_of_the_mean_size": 4.0, "mean_absolute_difference_in_changes_between_members_as_percent_of_their_mean_size": 1.6}, "RPBE against r²SCAN": {"on_each_member's_sign": {"agree": 2, "disagree": 0}, "on_each_pair's_order": {"agree": 1, "disagree": 0}, "mean_difference": -0.735, "mean_absolute_difference_as_percent_of_the_mean_size": 15.2, "mean_absolute_difference_in_changes_between_members_as_percent_of_their_mean_size": 3.8}}}]}